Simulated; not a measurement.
{"formula": "Ca5Co2Sc2O12", "space_group": "C2", "property": "altermagnetism and spin splitting", "method": {"name": "r²SCAN+U (U = 2.3 eV on Co)", "program": "dft", "known_error": "Its classing of a given order agreed with a second analysis for all 137 antiferromagnets in our tests, so it is as sure as the calculated order and structure."}, "notes": ["These values belong to the calculated collinear order, which may well not be the real one, and another order would have others.", "The remaining notes are on the crystal's structure and ground state.", "In our tests on oxides, the gap in r²SCAN with a U missed measured ones by 0.5 eV on average, and was about as often too wide as too narrow.", "r²SCAN+U can choose the wrong magnetic order, or give one to a crystal that really has none."], "caution": "Some of these results are doubtful; see the notes after them.", "values": {"is_altermagnet": false, "largest_spin_moment_within_a_sphere_μB": 1.02, "best_other_order_less_best_altermagnet_meV_per_magnetic_atom": -0.2}, "structure": {"cell": {"a": 8.919, "b": 9.093, "c": 6.329, "beta": 94.89}, "sites": [["Ca", "2a", 0, 0, 0], ["Ca", "4c", 0.1826, 0.544, 0.6267], ["Ca", "4c", 0.1895, 0.6835, 0.1394], ["Co", "4c", 0.25, 0.3626, 0.2457], ["Sc", "2a", 0, 0.362, 0], ["Sc", "2b", 0, 0.874, 0.5], ["O", "4c", 0.0646, 0.7667, 0.7968], ["O", "4c", 0.0711, 0.4726, 0.2812], ["O", "4c", 0.1334, 0.0262, 0.6765], ["O", "4c", 0.1393, 0.197, 0.1443], ["O", "4c", 0.2144, 0.8009, 0.4672], ["O", "4c", 0.2251, 0.4279, 0.9559]], "relaxed_in": "r²SCAN+U (U = 2.3 eV on Co)", "starting_structure": "a calculated one from the Materials Project"}, "ground_state": {"method": "r²SCAN+U", "program": "dft", "energy_above_hull_meV_per_atom": 71, "magnetic_order": "antiferromagnetic", "kind_of_order_is_decided_in_this_method": false}, "notes_on_the_results": {"notes": ["In the calculated order, spins are opposed in all of the Co–Co pairs at 5.22 Å and in all at 5.27 Å. The real crystal's pattern can be another.", "It isn't an altermagnet, since a translation takes one spin's atoms to the other's, which makes the two spins' bands the same at every k-point. Of the orders that were searched, the best altermagnet lies within 0.5 meV per Co of it, which is too close to rank. That compares the best order of each sort on the structure and k-points of the search's rougher runs, and so leaves out what each gains by relaxing.", "The remaining notes are on the crystal's structure and ground state.", "The crystal's relaxation began in space group P2 with 42 atoms in the primitive cell, and ended within 0.03 Å of the higher symmetry of space group C2.", "The magnetic order is undecided, since the lowest states are too close to rank with confidence.", "The gap depends on the order: in r²SCAN+U and on the same k-points, another state, with a net moment of 1.0 μB per formula unit, has a gap that is 0.08 eV narrower."]}}